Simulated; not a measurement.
{"formula": "KBaVO4", "space_group": "Pnma", "property": "elastic stiffness", "method": {"name": "r²SCAN, from the stresses under strains of about 1% with the atoms relaxed, at 0 K", "program": "dft", "known_error": "In our tests of r²SCAN on semiconductors and insulators without moments, the bulk modulus was typically 6% from the measured one (167 crystals), and the shear modulus 4%, mostly too high (57)."}, "notes": ["The constants are the independent ones, in Voigt's notation, with x along a and y in the plane of a and b.", "The remaining notes are on the crystal's structure and ground state.", "In a chromate or an alkali metal's vanadate, the gap in r²SCAN can be too wide, as four were by 15 to 23% in our tests."], "caution": "Some of these results are doubtful; see the notes after them.", "values": {"bulk_modulus_GPa": null, "shear_modulus_GPa": null, "young_modulus_GPa": null, "poisson_ratio": null, "elastically_stable": false, "elastic_constants_GPa": {"C11": 90.6, "C12": 33.6, "C13": 38.2, "C22": 82.2, "C23": 32.3, "C33": 92.3, "C44": -1.4, "C55": 31.7, "C66": 25.2}, "density_g_per_cm3": 4.07}, "structure": {"cell": {"a": 7.772, "b": 5.887, "c": 10.393}, "sites": [["K", "4c", 0.1607, 0.25, 0.0768], ["Ba", "4c", 0.4932, 0.25, 0.8051], ["V", "4c", 0.2304, 0.25, 0.4177], ["O", "4c", 0.0114, 0.25, 0.4238], ["O", "4c", 0.308, 0.25, 0.5726], ["O", "8d", 0.2015, 0.5104, 0.8398]], "relaxed_in": "r²SCAN", "starting_structure": "a measured one from the Crystallography Open Database"}, "ground_state": {"method": "r²SCAN", "program": "dft", "energy_above_hull_meV_per_atom": 0, "magnetic_order": "none"}, "notes_on_the_results": {"notes": ["The crystal is mechanically unstable, and has no moduli: the strain ε₄ lowers its energy. That strain's stiffness is so near zero that a small error could reverse this."]}, "run_times": {"this_property": ["r²SCAN relaxation in a fixed cell for the elastic constants, 7 runs (28 atoms, 54 k-points): from 31 s (4 steps) to 64 s (5 steps) on 4 vCPUs, summing to 6.0 min."]}}